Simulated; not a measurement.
{"formula": "Ti6Fe5Zn", "space_group": "Immm", "property": "magnetic ground state among collinear orders", "method": {"name": "r²SCAN", "program": "dft", "known_error": "On metals of V to Ni other than oxides and halides in our tests, it told rightly whether a magnet has a net moment or is an antiferromagnet in 82 of 96, made strong magnets' net moments 14% too large on average, and gave moments to 13 of 22 that have no magnetic order. Its competing phases and elements may have used any of our builds. Put on one zero, their energies agreed within 0.13 meV per atom in nine of ten, but about one magnetic run in fifty ended in another state."}, "notes": ["The moments are spins alone, and a site's is that within a sphere whose radius is about 0.4 of its atom's shortest bond.", "A label such as Ti1 counts that element's sites, in the structure's order.", "Moments that are too large can reverse the polarisation's sign, as they do in iron.", "r²SCAN puts the magnetic metals Cr, Fe and Co too low in energy beside many of their compounds, so one that has been made can seem unstable, most of all where that element is among its competing phases.", "In our tests r²SCAN made most magnetic metals' net moments too large, a few by over half. A weak moment can be several times too large, and even a large one may not be real."], "caution": "Some of these results are doubtful; see the notes after them.", "structure": {"cell": {"a": 4.254, "b": 6.056, "c": 12.781}, "sites": [["Ti", "4g", 0, 0.2388, 0], ["Ti", "8l", 0, 0.2546, 0.33], ["Fe", "2b", 0, 0.5, 0.5], ["Fe", "4i", 0, 0, 0.1673], ["Fe", "4j", 0.5, 0, 0.3364], ["Zn", "2c", 0.5, 0.5, 0]], "relaxed_in": "r²SCAN", "starting_structure": "a calculated one from the Alexandria database"}, "values": {"magnetic_order": "ferrimagnetic", "kind_of_order_is_decided_in_this_method": true, "net_moment_μB_per_formula_unit": 1.39, "magnetisation_T": 0.099, "site_moments_μB": {"Ti1": -0.76, "Ti2": -0.79, "Fe1": 1.64, "Fe2": 1.74, "Fe3": 1.79, "Zn": -0.07}, "spin_polarisation_at_fermi_level_percent": -14, "list_of_orders": [{"order": "the ground state's order (spins opposed in all of the Fe1–Ti1 pairs at 2.57 Å, all of the Fe2–Ti2 pairs at 2.59 Å and none of the Fe2–Fe3 pairs at 3.03 Å)", "energy_meV_per_magnetic_atom": 0}, {"order": "spins opposed in half of the Fe2–Fe3 pairs at 3.03 Å (0.1 μB on Ti and 1.0 μB on Fe)", "energy_meV_per_magnetic_atom": 69}, {"order": "spins opposed in all of the Fe1–Ti1 pairs at 2.57 Å, 2/3 of the Fe2–Ti2 pairs at 2.59 Å and half of the Fe2–Fe3 pairs at 3.03 Å (0.3 μB on Ti and 1.0 μB on Fe)", "energy_meV_per_magnetic_atom": 74}]}, "ground_state": {"method": "r²SCAN", "program": "dft", "energy_above_hull_meV_per_atom": 30}, "notes_on_the_results": {"notes": ["By their coarse meshes of k-points, the list's energies can be several meV off.", "The polarisation is averaged over about 0.1 eV, and is negative since it favours the minority spin.", "This is the lowest state found from 87 collinear starts. The list's distances and energies, per Fe, are from rougher runs with fewer k-points, on the structure relaxed from parallel spins. Some spins of a parallel start turned over by themselves, so there is no relaxed parallel state to compare with. The list leaves out further states, from +83 up."]}}